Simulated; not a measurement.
{"series": "Films of TiPt8 (space group I4/mmm) with diffuse faces", "what_changes": "the face and the current's direction", "about": "These values are gathered from the members' own records, and the series may have further members that aren't given here. A pair of members is compared in the methods that have both. The methods disagree on it if two put it in opposite orders, each by more than any stated margin, and it's otherwise too close to tell if one is within that margin. Signs are counted likewise. A percentage is null where the mean size is within the margin. Agreement between methods doesn't show that they're right.", "quantities": [{"quantity": "the resistivity at 10 nm and 295 K, in µΩ cm", "methods_and_checks": ["Plane-wave PAW DFT, on perfect crystals, each at its functional's own 0 K lattice. Each film or square line is a flawless single crystal at 295 K, with the bulk's bands, and with walls that are assumed to scatter every electron diffusely. Grain boundaries, liners, surface states and confinement are left out, so the narrowest widths only show that model's limit. It's solved in the relaxation-time approximation, in which each state takes the transport time of the nearest patch of the Fermi surface in the bulk's full Boltzmann solution for scattering by phonons. A mean is over 192 evenly spread orientations, as for long grains in series. This model passed its lab check on elemental metals' films. With diffuse faces the main method differed from 16 measured rises in resistivity of thin single-crystal films, of 6 elemental metals and nearly all from one laboratory, by 39% on average (12 too low), where our limit for passing is 50%, and gave about half of the one magnet's. It differed from 12 less certain values by a factor of 1.5 on average. An earlier study of this model missed a stricter limit on more films. Lines are unchecked. No compound has a firm check. The indices count a conventional cell whose a, b and c are 8.35, 8.35 and 3.91 Å."], "members": [{"member": "(001), with the current along [100]", "r²SCAN": 17.3, "PBEsol": 15.4, "RPBE": 18.2, "r²SCAN with spin–orbit coupling": 25.0}, {"member": "(001), with the current at right angles to [100]", "r²SCAN": 17.3, "PBEsol": 15.4, "RPBE": 18.2, "r²SCAN with spin–orbit coupling": 25.0}, {"member": "(100), with the current along [001]", "r²SCAN": 15.6, "PBEsol": 14.1, "RPBE": 16.5, "r²SCAN with spin–orbit coupling": 20.0}, {"member": "(100), with the current at right angles to [001]", "r²SCAN": 16.5, "PBEsol": 14.7, "RPBE": 17.5, "r²SCAN with spin–orbit coupling": 24.8}, {"member": "(110), with the current along [001]", "r²SCAN": 15.0, "PBEsol": 13.5, "RPBE": 15.9, "r²SCAN with spin–orbit coupling": 19.7}, {"member": "(110), with the current at right angles to [001]", "r²SCAN": 16.9, "PBEsol": 15.1, "RPBE": 17.9, "r²SCAN with spin–orbit coupling": 24.0}, {"member": "(101), with the current along [11-1]", "r²SCAN": 17.2, "PBEsol": 15.4, "RPBE": 18.2, "r²SCAN with spin–orbit coupling": 24.5}, {"member": "(101), with the current at right angles to [11-1]", "r²SCAN": 17.2, "PBEsol": 15.4, "RPBE": 18.1, "r²SCAN with spin–orbit coupling": 24.6}, {"member": "(111), with the current along [10-1]", "r²SCAN": 17.0, "PBEsol": 15.2, "RPBE": 18.0, "r²SCAN with spin–orbit coupling": 24.1}, {"member": "(111), with the current at right angles to [10-1]", "r²SCAN": 17.2, "PBEsol": 15.5, "RPBE": 18.2, "r²SCAN with spin–orbit coupling": 24.3}], "agreement": {"margin": 0.2, "all methods": {"on_each_member's_sign": {"agree": 10, "disagree": 0}, "on_each_pair's_order": {"agree": 21, "disagree": 4, "too_close_to_tell": 20}}, "PBEsol against r²SCAN": {"on_each_member's_sign": {"agree": 10, "disagree": 0}, "on_each_pair's_order": {"agree": 29, "disagree": 0, "too_close_to_tell": 16}, "mean_difference": -1.75, "mean_absolute_difference_as_percent_of_the_mean_size": 10.5, "mean_absolute_difference_in_changes_between_members_as_percent_of_their_mean_size": 18.5}, "RPBE against r²SCAN": {"on_each_member's_sign": {"agree": 10, "disagree": 0}, "on_each_pair's_order": {"agree": 28, "disagree": 0, "too_close_to_tell": 17}, "mean_difference": 0.95, "mean_absolute_difference_as_percent_of_the_mean_size": 5.7, "mean_absolute_difference_in_changes_between_members_as_percent_of_their_mean_size": 6.7}, "r²SCAN with spin–orbit coupling against r²SCAN": {"on_each_member's_sign": {"agree": 10, "disagree": 0}, "on_each_pair's_order": {"agree": 24, "disagree": 4, "too_close_to_tell": 17}, "mean_difference": 6.88, "mean_absolute_difference_as_percent_of_the_mean_size": 41.1, "mean_absolute_difference_in_changes_between_members_as_percent_of_their_mean_size": 161.8}}}]}